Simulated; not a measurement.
{"formula": "Mn2Pd5Au", "space_group": "Pbam", "property": "magnetic ground state among collinear orders", "method": {"name": "r²SCAN", "program": "dft", "known_error": "On metals of V to Ni other than oxides and halides in our tests, it told rightly whether a magnet has a net moment or is an antiferromagnet in 82 of 96, made strong magnets' net moments 14% too large on average, and gave moments to 13 of 22 that have no magnetic order. Its competing phases and elements may have used any of our builds. Put on one zero, their energies agreed within 0.13 meV per atom in nine of ten, but about one magnetic run in fifty ended in another state."}, "notes": ["The moments are spins alone, and a site's is that within a sphere whose radius is about 0.4 of its atom's shortest bond.", "A label such as Pd1 counts that element's sites, in the structure's order.", "The values with spin–orbit coupling rest on a further run, with no atom moved and the spins started along c. All the others leave it out.", "Moments that are too large can reverse the polarisation's sign, as they do in iron.", "In our tests r²SCAN made most magnetic metals' net moments too large, a few by over half. A weak moment can be several times too large, and even a large one may not be real."], "caution": "Some of these results are doubtful; see the notes after them.", "values": {"magnetic_order": "ferromagnetic", "kind_of_order_is_decided_in_this_method": true, "net_moment_μB_per_formula_unit": 9.39, "magnetisation_T": 0.9, "site_moments_μB": {"Mn": 4.19, "Pd1": 0.18, "Pd2": 0.18, "Pd3": 0.18, "Au": 0.06}, "spin_polarisation_at_fermi_level_percent": -33, "with_spin_orbit": {"sizes_of_spin_moments_μB": {"Mn": 4.18, "Pd": 0.15}, "net_spin_moment_μB_per_formula_unit": 9.18}, "without_it_on_the_same_k_points": {"sizes_of_spin_moments_μB": {"Mn": 4.18, "Pd": 0.16}, "net_spin_moment_μB_per_formula_unit": 9.21}, "list_of_orders": [{"order": "parallel spins", "energy_meV_per_magnetic_atom": 0}, {"order": "spins opposed in none of the Mn–Mn pairs at 3.87 Å, none at 3.90 Å and half at 3.95 Å", "energy_meV_per_magnetic_atom": 9.2}, {"order": "spins opposed in half of the Mn–Mn pairs at 3.87 Å, none at 3.90 Å and none at 3.95 Å", "energy_meV_per_magnetic_atom": 27}, {"order": "spins opposed in half of the Mn–Mn pairs at 3.87 Å, half at 3.90 Å and none at 3.95 Å", "energy_meV_per_magnetic_atom": 30}, {"order": "spins opposed in all of the Mn–Mn pairs at 3.87 Å, all at 3.90 Å and none at 3.95 Å", "energy_meV_per_magnetic_atom": 30}]}, "structure": {"cell": {"a": 5.546, "b": 11.101, "c": 3.94}, "sites": [["Mn", "4g", 0.2413, 0.1281, 0], ["Pd", "2b", 0, 0, 0.5], ["Pd", "4g", 0.2513, 0.8743, 0], ["Pd", "4h", 0.005, 0.7503, 0.5], ["Au", "2d", 0, 0.5, 0.5]], "relaxed_in": "r²SCAN", "starting_structure": "a calculated one from the Open Quantum Materials Database"}, "ground_state": {"method": "r²SCAN", "program": "dft", "energy_above_hull_meV_per_atom": 5}, "notes_on_the_results": {"notes": ["By their coarse meshes of k-points, the list's energies can be several meV off.", "The polarisation is averaged over about 0.1 eV, and is negative since it favours the minority spin.", "This is the lowest state found from 14 collinear starts. The list's distances and energies, per Mn, are from rougher runs with fewer k-points, on the structure relaxed from parallel spins. With the full k-points, and relaxed only where that promised a gain, the best other state of short period (spins opposed in all of the pairs at 3.87 Å, all at 3.90 Å and none at 3.95 Å) lies 28 meV per Mn higher. An order that turns over less often, as with two layers up and two down, or unevenly, as with one spin in four, lies closer to parallel spins, at +10.3 meV per Mn with the full k-points, but isn't counted as the best other state. The list leaves out further states, from +31 up."]}}